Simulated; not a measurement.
{"formula": "Lu2Te5O13", "space_group": "P-1", "property": "orbital make-up of the electronic states", "method": {"name": "r²SCAN+rVV10, with Löwdin's projections of the states", "program": "our DFT code", "known_error": "In our tests on 61 crystals, our DFT code and VASP agreed within 0.05 eV on a centre and 1 point on a share nine times in ten, but another choice of orbitals often changes a share by 10 to 60% of itself, and typically moves a centre by 0.1 eV, or by 0.3 for an early metal's d and 0.7 for a metal's p."}, "notes": ["Our DFT code projects the states on free atoms' orbitals, made orthogonal by Löwdin's method, and our own script averages over energy, so counts and shares are approximate.", "A shell's centre is the mean energy of the middle 80% of its filled states, over all its element's atoms, and its marks are the means around their 10% and 90% points. Its count includes its share of the bonds, so a formally empty shell has one too.", "What a shell has below the lowest energy that is counted, as in the 2s bands of N, O and F, is left out, so its count can be short.", "Energies are from the valence-band top, and states are counted down to −12 eV, or −17 for Te 5s. A shell may have gaps between its marks, so its centre is a mean and needn't be a level. Weight in a distant band can pull a mark far out, and the centre too.", "The shares of the highest filled and the lowest empty state are means over any states that are degenerate with them. Those within 0.3 eV can differ, since a flatter band nearby can outweigh that state.", "The rest of the states lies in shells that aren't named, such as most elements' outer s, or in no orbital, as between the atoms. Most metals' empty p shells aren't projected on, so their neighbours' counts and shares take in part of that weight.", "The d shell of Lu is wide enough to take in part of the neighbours' states, so its weight in the filled states can be too high.", "r²SCAN puts Lu's filled 4f levels too high, so their centre is too shallow.", "These states are calculated without spin–orbit coupling, which would split Lu 4f and Te 5p.", "The remaining notes are on the crystal's structure and ground state.", "The gap in r²SCAN+rVV10 is typically 20 to 30% too narrow, by our tests."], "structure": {"cell": {"a": 6.829, "b": 8.556, "c": 10.418, "alpha": 88.34, "beta": 86.54, "gamma": 74.73}, "sites": [["Lu", "2i", 0.0001, 0.2603, 0.2614], ["Lu", "2i", 0.449, 0.47, 0.3193], ["Te", "2i", 0.1277, 0.3493, 0.6038], ["Te", "2i", 0.1579, 0.8042, 0.1354], ["Te", "2i", 0.2717, 0.3964, 0.9809], ["Te", "2i", 0.2913, 0.8802, 0.4706], ["Te", "2i", 0.4371, 0.9054, 0.8025], ["O", "2i", 0.0403, 0.3517, 0.0648], ["O", "2i", 0.0569, 0.821, 0.5363], ["O", "2i", 0.0631, 0.2694, 0.78], ["O", "2i", 0.0636, 0.0168, 0.193], ["O", "2i", 0.1286, 0.4931, 0.3989], ["O", "2i", 0.2325, 0.5012, 0.6837], ["O", "2i", 0.3135, 0.7354, 0.7905], ["O", "2i", 0.3266, 0.2255, 0.2788], ["O", "2i", 0.3375, 0.7374, 0.2685], ["O", "2i", 0.3362, 0.5129, 0.1156], ["O", "2i", 0.3446, 0.985, 0.6226], ["O", "2i", 0.4577, 0.1916, 0.0177], ["O", "2i", 0.4683, 0.6716, 0.4986]], "relaxed_in": "r²SCAN+rVV10", "starting_structure": "a measured one from the Crystallography Open Database"}, "values": {"filled_shells": {"Lu 5d": {"electrons_per_atom": 1.2, "centre_eV": -3.46, "lower_mark_eV": -6.4, "upper_mark_eV": -1.3}, "Lu 4f": {"electrons_per_atom": 14.0, "centre_eV": -2.08, "lower_mark_eV": -2.5, "upper_mark_eV": -1.6}, "Te 5s": {"electrons_per_atom": 1.4, "centre_eV": -8.1, "lower_mark_eV": -10.8, "upper_mark_eV": -0.9}, "Te 5p": {"electrons_per_atom": 1.9, "centre_eV": -4.35, "lower_mark_eV": -6.4, "upper_mark_eV": -1.1}, "O 2p": {"electrons_per_atom": 5.0, "centre_eV": -2.8, "lower_mark_eV": -6.1, "upper_mark_eV": -0.9}}, "shares_within_0.3_eV_of_the_valence_band_top_percent": {"O 2p": 63, "Te 5p": 17, "Te 5s": 14, "Lu 4f": 2, "Lu 5d": 2, "the rest": 3}, "shares_within_0.3_eV_of_the_conduction_band_bottom_percent": {"Te 5p": 61, "O 2p": 18, "Lu 5d": 4, "Te 5s": 1, "the rest": 16}, "shares_of_the_highest_filled_state_percent": {"O 2p": 65, "Te 5p": 15, "Te 5s": 14, "Lu 4f": 2, "Lu 5d": 1, "the rest": 3}, "shares_of_the_lowest_empty_state_percent": {"Te 5p": 63, "O 2p": 15, "Lu 5d": 4, "Te 5s": 1, "the rest": 16}}, "ground_state": {"method": "r²SCAN+rVV10", "program": "our DFT code", "energy_above_hull_meV_per_atom": 1, "magnetic_order": "none"}, "run_times": {"this_property": ["Our DFT code, r²SCAN+rVV10 single point with density of states (40 atoms, 36 k-points, 378-point k-mesh for the density of states): 4.7 min on 16 vCPUs (AMD EPYC)."]}}